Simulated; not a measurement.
{"material": "amorphous Al₄₄Zr₃₄Hf₂₂ oxide", "family": "amorphous high-κ oxides", "design": {"base": "Al", "second": "Hf", "second_percent": 22, "third": "Zr", "third_percent": 34, "fourth": null, "fourth_percent": 0, "nitrogen": 0}, "nominal_atomic_percent": {"Al": 15.83, "Hf": 7.91, "O": 64.03, "Zr": 12.23}, "method": "One cell of this glass, which learned potentials quenched from the melt and DFT then relaxed. One cell's values scatter about the glass's. Springs kept the hot anions from pairing. So fast a quench leaves more disorder than a real glass has, and the composition may really crystallise or unmix. VASP then calculated the cells in r²SCAN+rVV10 at one k-point, without spin. A cell counts as relaxed if no force is over 0.15 eV/Å. A learned potential proposes how the ions follow a strain or a field, and directions in which it slides are pinned. That can leave one cell's modulus a fifth too high. The moduli are Voigt's averages, an upper bound. Neighbours are counted within 1.32 times the cation's usual distance to its three nearest anions, and their means are over the cations. The mean bond length averages each kind of bond's median. The formation energy is from the elements' crystals and molecules, whose runs had their own cutoff and k-meshes, with no correction. The electrons' responses are plain r²SCAN's. The spectrum is of independent electrons on a finer mesh, with the empty bands raised by HSE06's shift. Tauc's line is fitted where α is 30,000 to 200,000 per cm, and no gap is given where it ends well below the cells' lowest transitions. The index is at 633 nm, from ε∞ in a finite field, with that spectrum's dispersion.", "check_against_measurements": {"summary": "Against measurements on dense films and bulk glasses of oxides and oxynitrides, this method's mean error, and its root-mean-square error in a change, were: density 1% low and 5% (45 cases); Young's modulus 18% low and 21% (29 cases); index 1% high and 3% (34 cases); dielectric constant κ 3% low and 37% (76 cases); Tauc gap 13% low and 23% (31 cases, and 1 with no value). Over amorphous materials of all sorts, they were 1% high and 2% for 50 bond lengths, and 1% high and 13% for 53 coordination numbers. No formation energy or thermal conductivity was compared.", "properties": {"density": {"bar": "met", "least_change_taken_as_resolved": "12%"}, "Young's modulus": {"bar": "missed, with an error in a change of 21% (23% among films), against a bar of 11% and 64% for predicting no change", "least_change_taken_as_resolved": "26%"}, "refractive index": {"bar": "missed, with an error in a change of 4.1% among films, against a bar of 3.5% and 19% for predicting no change", "least_change_taken_as_resolved": "7%"}, "dielectric constant κ": {"bar": "missed, with an error in a change of 37% (45% among films), against a bar of 15% and 90% for predicting no change", "least_change_taken_as_resolved": "57%"}, "Tauc gap": {"bar": "missed, with an error in a change of 23%, against a bar of 9% and 39% for predicting no change", "least_change_taken_as_resolved": "26%"}, "mean bond length": {"bar": "missed, with an error in a change of 2.7% among films, against a bar of 2% and 22% for predicting no change", "least_change_taken_as_resolved": "4%"}, "mean coordination number": {"bar": "missed, with an error in a change of 13% (15% among films), against a bar of 10% and 69% for predicting no change", "least_change_taken_as_resolved": "17%"}}}, "known_limit": "In the comparison with measurements, five of nine films with much La or Zr had a calculated κ of 1.6 to 1.8 times the measured one, though two of LaLuO₃ had a third too little. So a rise in κ that comes from adding either may not be real.", "atoms_in_the_cell": {"Al": 16, "Hf": 8, "O": 64, "Zr": 12}, "density_g_per_cm3": 5.744, "youngs_modulus_gpa": 168.695, "mean_coordination": 5.694, "mean_bond_length_angstrom": 2.016, "formation_energy_ev_per_atom": -3.502, "static_dielectric_constant": 15.833, "refractive_index": 1.985, "tauc_gap_ev": 5.337, "bulk_modulus_gpa": 144.462, "shear_modulus_gpa": 64.615, "electronic_dielectric_constant": 3.834, "hse06_gap_between_levels_at_gamma_ev": 5.25, "failures": [], "structure_from_the_learned_potential": {"cubic_cell_side_angstrom": 10.482, "positions_angstrom": {"Al": [[8.211, 9.825, 5.847], [9.347, 6.496, 2.303], [1.832, 5.976, 3.014], [2.822, 8.742, 1.912], [5.465, 2.638, 8.495], [4.131, 10.348, 7.529], [9.684, 2.929, 9.81], [6.461, 4.872, 6.229], [4.73, 7.417, 6.23], [0.942, 5.273, 0.488], [8.077, 1.032, 3.187], [9.964, 4.949, 5.072], [1.594, 6.697, 5.835], [6.909, 7.615, 8.1], [9.012, 3.699, 2.197], [1.612, 7.689, 9.03]], "Hf": [[3.249, 4.209, 5.377], [0.815, 10.216, 0.202], [5.557, 9.455, 3.287], [0.296, 1.702, 4.475], [7.241, 0.309, 8.707], [6.037, 1.445, 5.599], [0.788, 9.787, 6.977], [6.864, 5.163, 0.077]], "O": [[2.644, 0.74, 0.781], [10.465, 6.087, 6.345], [3.363, 6.416, 5.683], [6.618, 3.08, 6.984], [3.454, 9.544, 3.418], [10.41, 3.509, 8.227], [5.247, 7.944, 4.643], [1.737, 1.982, 3.068], [1.146, 9.458, 2.137], [1.366, 5.052, 4.571], [0.043, 1.262, 6.846], [5.477, 4.233, 9.34], [9.271, 0.224, 4.247], [2.421, 0.384, 7.545], [7.044, 2.268, 3.958], [9.743, 8.937, 5.901], [4.346, 0.209, 5.696], [6.187, 4.981, 4.415], [6.822, 10.17, 4.752], [1.212, 7.454, 4.253], [3.651, 2.586, 8.461], [5.562, 5.254, 1.65], [8.991, 8.08, 2.95], [8.348, 4.808, 6.449], [8.467, 7.107, 8.615], [0.608, 1.763, 10.203], [0.578, 6.296, 9.49], [0.529, 9.256, 8.926], [4.935, 1.005, 2.823], [4.557, 2.63, 4.723], [6.277, 7.839, 2.321], [0.521, 6.515, 1.774], [1.354, 10.406, 4.903], [8.239, 6.517, 0.946], [9.473, 2.125, 2.763], [6.745, 9.307, 9.954], [9.257, 5.074, 3.376], [7.208, 10.363, 2.15], [4.681, 4.534, 6.791], [2.327, 8.528, 0.064], [3.838, 4.695, 3.499], [2.104, 4.171, 9.972], [4.518, 9.243, 1.22], [4.628, 8.588, 7.565], [3.239, 6.762, 9.056], [8.662, 1.679, 8.997], [6.221, 6.59, 6.811], [3.189, 7.056, 2.442], [6.099, 1.631, 9.893], [2.172, 4.422, 7.205], [7.383, 3.631, 1.556], [1.687, 7.92, 7.175], [10.086, 3.981, 0.766], [7.949, 0.979, 6.559], [2.13, 2.397, 5.606], [7.393, 9.184, 7.359], [5.605, 0.948, 7.61], [6.0, 6.903, 9.576], [1.879, 4.573, 1.901], [4.187, 2.801, 1.263], [9.406, 9.785, 0.608], [8.352, 4.303, 9.31], [4.224, 10.226, 9.355], [9.861, 3.216, 5.344]], "Zr": [[5.545, 3.42, 2.865], [8.78, 2.764, 7.088], [7.849, 8.676, 1.088], [9.579, 5.669, 8.163], [0.095, 8.995, 3.807], [5.042, 6.381, 3.26], [1.719, 2.418, 7.661], [4.652, 0.814, 0.643], [4.476, 8.292, 9.81], [2.149, 2.764, 1.086], [3.213, 0.908, 4.162], [3.593, 4.805, 8.639]]}}, "structure_relaxed_by_dft": {"cubic_cell_side_angstrom": 10.477, "positions_angstrom": {"Al": [[8.208, 9.816, 5.846], [9.339, 6.496, 2.301], [1.83, 5.974, 3.017], [2.822, 8.741, 1.918], [5.462, 2.636, 8.486], [4.142, 10.339, 7.52], [9.676, 2.933, 9.805], [6.459, 4.865, 6.228], [4.736, 7.406, 6.23], [0.942, 5.278, 0.492], [8.074, 1.02, 3.182], [9.923, 4.949, 5.082], [1.592, 6.687, 5.837], [6.902, 7.62, 8.113], [9.001, 3.692, 2.192], [1.607, 7.698, 9.025]], "Hf": [[3.247, 4.196, 5.372], [0.816, 10.215, 0.202], [5.551, 9.445, 3.289], [0.302, 1.709, 4.47], [7.244, 0.309, 8.702], [6.04, 1.443, 5.594], [0.799, 9.787, 6.955], [6.854, 5.156, 0.07]], "O": [[2.646, 0.741, 0.773], [10.456, 6.082, 6.35], [3.364, 6.412, 5.69], [6.62, 3.078, 6.982], [3.453, 9.535, 3.423], [10.407, 3.521, 8.231], [5.258, 7.93, 4.643], [1.748, 1.981, 3.061], [1.144, 9.46, 2.135], [1.367, 5.057, 4.578], [0.044, 1.262, 6.856], [5.474, 4.229, 9.332], [9.271, 0.228, 4.254], [2.436, 0.384, 7.523], [7.049, 2.26, 3.952], [9.741, 8.932, 5.898], [4.368, 0.193, 5.686], [6.18, 4.975, 4.418], [6.835, 10.172, 4.738], [1.212, 7.463, 4.263], [3.649, 2.59, 8.468], [5.566, 5.244, 1.648], [8.98, 8.081, 2.94], [8.344, 4.809, 6.427], [8.461, 7.109, 8.634], [0.611, 1.772, 10.186], [0.572, 6.306, 9.496], [0.541, 9.27, 8.914], [4.931, 1.009, 2.832], [4.557, 2.626, 4.733], [6.265, 7.832, 2.306], [0.519, 6.522, 1.777], [1.355, 10.405, 4.898], [8.227, 6.505, 0.947], [9.47, 2.12, 2.761], [6.717, 9.282, 9.924], [9.251, 5.069, 3.37], [7.196, 10.358, 2.134], [4.683, 4.525, 6.783], [2.32, 8.535, 0.071], [3.835, 4.687, 3.49], [2.107, 4.185, 9.97], [4.513, 9.247, 1.225], [4.633, 8.578, 7.564], [3.228, 6.773, 9.051], [8.663, 1.681, 8.996], [6.221, 6.578, 6.827], [3.185, 7.053, 2.447], [6.104, 1.63, 9.881], [2.169, 4.414, 7.203], [7.374, 3.615, 1.548], [1.685, 7.917, 7.171], [10.061, 3.998, 0.756], [7.948, 0.973, 6.563], [2.124, 2.391, 5.599], [7.387, 9.175, 7.35], [5.604, 0.953, 7.604], [5.99, 6.887, 9.583], [1.862, 4.564, 1.913], [4.195, 2.801, 1.256], [9.392, 9.775, 0.587], [8.337, 4.295, 9.288], [4.224, 10.228, 9.346], [9.862, 3.216, 5.35]], "Zr": [[5.544, 3.405, 2.866], [8.783, 2.76, 7.091], [7.83, 8.657, 1.07], [9.578, 5.67, 8.165], [0.084, 8.992, 3.799], [5.046, 6.367, 3.256], [1.719, 2.414, 7.677], [4.658, 0.817, 0.641], [4.471, 8.295, 9.812], [2.158, 2.765, 1.086], [3.21, 0.909, 4.166], [3.595, 4.817, 8.634]]}}, "run_times": ["melt and quench on the learned potential PET-MAD-S 1.6 (with VASP's single points, to correct its pressure), 6 runs (100 to 103 atoms): 6,050 to 7,315 s each on 4 vCPUs (AMD EPYC).", "r²SCAN+rVV10 relaxation in VASP, 6 runs (100 to 103 atoms): 313 to 442 s each on 16 vCPUs (AMD EPYC).", "r²SCAN response to a field in VASP, 4 runs (100 to 103 atoms): 1,290 to 1,827 s each on 16 vCPUs (AMD EPYC).", "r²SCAN+rVV10 force constants in VASP, 4 runs (100 to 103 atoms): 525 to 835 s each on 16 vCPUs (AMD EPYC, Intel Xeon).", "r²SCAN+rVV10 elastic constants in VASP, 6 runs (100 to 103 atoms): 805 to 1,222 s each on 16 vCPUs (AMD EPYC).", "HSE06 levels in VASP, 4 runs (100 to 103 atoms): 169 to 242 s each on 16 vCPUs (AMD EPYC).", "r²SCAN optical spectrum in VASP, 4 runs (100 to 103 atoms): 587 to 1,039 s each on 16 vCPUs (AMD EPYC)."]}